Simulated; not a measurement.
{"formula": "AgCu2PSe4", "space_group": "I-42m", "property": "point defect", "of": {"defect": "Ag on Cu's site"}, "method": {"name": "r²SCAN supercell at one k-point, searched from several starting structures in PBEsol, corrected for its size, and set against HSE06's band edges", "program": "VASP 6.6.1, with our DFT code for the band edges and the permittivity, and pydefect 0.10.1 for the correction", "known_error": "This sort of defect wasn't checked systematically, but donors' levels deeper than 0.1 eV were 0.4 eV from measured ones on average, and anion vacancies' 0.6 eV; formation energies were 0.5 eV off for Schottky and Frenkel pairs, nearly all in halides, and a like calculation of neutral oxygen vacancies was 0.8 eV off."}, "notes": ["Charges from +2 to −2 were calculated, in a supercell of 48 atoms whose images lie 10.5 Å apart. There, at one mean-value k-point, away from Γ, VASP relaxed 13 defect structures with PBEsol, and then, with r²SCAN, the best at each charge that the defect held. A relaxation stops, often at its first step in the second functional, once it is predicted to gain under 4 meV more in the first or 8 meV in the second, and that gain is counted. One that runs out of steps may have up to 50 meV left. The size correction (after Kumagai and Oba) uses a static permittivity of 12.1 to 12.3 by axis, from our DFT code's perturbation theory with r²SCAN. That functional gives this crystal a direct gap of only 0.53 eV, so the permittivity is a rough one, from a coarse k-mesh that avoids the points of high symmetry.", "An electron that might trap itself beside it wasn't sought. Only the nearest neighbours are listed, so longer bonds may be left out.", "The remaining notes are on the crystal's structure and ground state.", "r²SCAN puts Cu's and Ag's filled d levels too high, so such a compound's gap is typically 0.6 to 1.1 eV too narrow, and can close."], "caution": "Some of these results are doubtful; see the notes after them.", "structure": {"cell": {"a": 5.788, "c": 10.389}, "sites": [["Ag", "2a", 0, 0, 0], ["Cu", "4d", 0, 0.5, 0.25], ["P", "2b", 0, 0, 0.5], ["Se", "8i", 0.2214, 0.2214, 0.3693]], "relaxed_in": "r²SCAN", "starting_structure": "a calculated one from the Alexandria database"}, "values": {"stable_charges": null, "transition_levels": null, "formation_energy_with_fermi_level_at_valence_band_top_eV": null, "formation_energy_with_fermi_level_in_mid_gap_eV": null}, "ground_state": {"method": "r²SCAN", "program": "our DFT code", "energy_above_hull_meV_per_atom": 0, "magnetic_order": "none"}, "notes_on_the_results": {"notes": ["The band edges are HSE06's, by our DFT code, 1.3 eV apart. Aligned by the mean electrostatic potential, HSE06's valence-band top lies 0.52 eV below r²SCAN's, and its conduction-band bottom 0.21 eV above r²SCAN's, whose gap is 0.53 eV with the supercell's settings. Unless it is said below, a deep level stays put while those edges move, so its depth changes by that edge's shift.", "The defect's levels aren't settled, since at a charge of −2 the whole cell rearranged. Started from the same rearrangement, the perfect supercell gains nothing that matters in PBEsol, so the rearrangement is the defect's own, and reaches too far for this cell.", "The study goes on without counting those runs of the defect, so none of the numbers below is settled. That leaves no calculated state at a charge of −2, though one there may be stable. It may lie far lower, so any formation energy below may be far too high, and any charge beyond those that were calculated is a guess. The states that are counted give no level in the gap.", "At a charge of 0, it has 4 Se at 2.60 Å, where Cu had 4 Se at 2.40 Å.", "Formation energy, not settled: 0.20 eV with the Fermi level in mid-gap (0.20 eV at the valence-band top and 0.20 eV at the conduction-band bottom), under the conditions of growth that favour the defect most, with chemical potentials, counted from the elements at 0 K, of −0.09 eV for Ag and −0.19 eV for Cu, in equilibrium with solid CuSe from our own calculations and solid Ag₂PSe₃ from the Materials Project.", "At a charge of −2 at least one starting structure didn't settle, or rearranged the whole cell, and is left out. Where Ag has a partly filled d or f shell, its levels are less sure, since r²SCAN misplaces such a shell.", "These further numbers aren't settled. A state at a charge of −2 isn't counted, since the whole cell rearranged. If it is counted, then by r²SCAN's own states, at 0 and −2, the uncounted state at a charge of −2 misses being stable by 0.50 eV."]}, "run_times": {"this_property": ["Our DFT code, r²SCAN single point (8 atoms, 75 k-points): 7 s on 4 vCPUs (AMD EPYC).", "Our DFT code, HSE06 single point with band energies (8 atoms, 5×5×5 k-mesh, bands at 4 k-points): 80 s on 16 vCPUs (AMD EPYC).", "Our DFT code, r²SCAN single point with band energies (8 atoms, 5×5×5 k-mesh, bands at 4 k-points): 10 s on 4 vCPUs (AMD EPYC).", "Our DFT code, r²SCAN DFPT permittivity and Born charges with their ground state (8 atoms, 75 k-points): 11 min on 4 vCPUs (AMD EPYC).", "Our DFT code, r²SCAN DFPT Γ-point phonons with their ground state (8 atoms, 75 k-points): 11 min on 16 vCPUs (AMD EPYC).", "pydefect, finite-size charge corrections, 13 runs: 2 to 3 s each on 4 vCPUs (AMD EPYC), summing to 27 s.", "Its runs, timed or not, include those on the perfect crystal, and any on an element, but not those behind its hull of competing phases."]}}